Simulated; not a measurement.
{"property": "hyperfine couplings of a paramagnetic defect, as ESR and ENDOR would see them", "host": "θ-Al₂O₃", "formula": "Al2O3", "defect": "Ga on a site of Al next to an interstitial H", "symbol": "Ga_Al–H_i", "charge": 0, "spin_S": "1/2", "lies_on": "site 1 of Al's 2 kinds (4 O at a mean 1.77 Å in the crystal)", "method": "Every coupling is calculated by DFT, and not measured, in the plane-wave PAW program VASP 6.6.1 (a patched build), with the tensors as in Szász, Hornos, Marsman and Gali (Phys. Rev. B 88, 075202). Each is under its method's name: the screened hybrid HSE06; DD-PBE0, an unscreened hybrid with a share of 1/ε∞ = 0.332 of exact exchange (with ε∞ from r²SCAN in our DFT code); the meta-GGA r²SCAN; or the GGA PBEsol. With less exact exchange a trapped carrier tends to spread further. The cell has 190 sites, on r²SCAN's lattice from our DFT code, with the Γ point alone, a cutoff of 405 eV and the PAW files Al_GW, Ga_d_GW, H and O. The starting structure and the spin came from an earlier search over sites, shapes and spins, in r²SCAN and HSE06 in our DFT code. HSE06 relaxed it at that spin, aiming at forces under 0.05 eV/Å. Each method was then made self-consistent at that one structure and spin, from HSE06's orbitals. The contact term includes VASP's perturbative term for the core's polarisation at O, which VASP finds with a GGA's potential in every method. It leaves out the frozen core's polarisation at Al and Ga. The calculation is scalar-relativistic, with no spin–orbit coupling, and so has no g shift and no orbital term. It has no vibrations either. Nuclear spins, moments and abundances are from EasySpin's table, after Stone (IAEA INDC(NDS)-0658 and 0650).", "lab_check": "For nuclei other than transition-metal guests' own, the method passed its check against 73 measured couplings of 45 centres: HSE06's median error in a coupling's size was 7%, with 65 within 30%. DD-PBE0's was 7%, r²SCAN's 10% and PBEsol's 19%. HSE06's median error in 16 measured quadrupole couplings' sizes was 8%, and 58 of 71 centres had the point group of their source's model. Signs weren't checked, and many of the measured values were read from abstracts or from others' tables. Another 8 measured centres have no finished calculation.", "known_error": "In tests in HSE06 on a few centres, the largest coupling of the atom with the most spin changed by up to 7% in a cell twice as large (5 centres, in SiC, AlN, Si₃N₄ and HfO₂), by up to 3% with a higher cutoff and finer grids (9 centres), and by under 1% when relaxed further (10). In the first two of those tests, weaker couplings changed by up to 11% and 6%. All of those were at the Γ point. For five more centres in smaller cells of InGaZnO₄, In₂O₃ and ZnO, three of them at a mean-value point, the higher cutoff and finer grids changed none by over 4%. In narrower gaps the spin reaches further, and the errors are larger: for Se⁺ in Si, in PBEsol, 512 sites on a mesh changed the nearest Si's coupling by about 20%, and a weaker one by over a factor of two. Each PAW file was tested on a few small radicals or free ions, against all-electron X2C in PySCF in the same functional, with the coupling's operator by our own code. Each isotope below has VASP's error in a for the worst test with s-like spin, and for the worst with pure p or d spin, whose a comes from polarisation alone, where there was such a test. Those errors are percentages of the all-electron HSE06 value, and a positive one lies on the side away from zero. With p or d spin, much of r²SCAN's and PBEsol's difference from HSE06 in a is this error in the core's treatment, so b and the atoms' spins compare the functionals more fairly. The field gradients weren't tested in that way. Quadrupole couplings of B, Zn, Ga, Ge and In may be somewhat off. Searching 61 defects again, with three times the random moves, found a lower state at 7 of their 183 stable charges (4%).", "definitions": "Couplings are for H = S·A·I, with the state's whole spin S, and include the sign of the isotope's magnetic moment. The isotropic part a is the contact term. The axial part b is half of the dipolar principal value of largest size, so an axial tensor has a + 2b along its axis and a − b across it. At g = 2, 28.0 MHz splits a line by 1 mT. Vzz is the electric field gradient's principal value of largest size, and η is |Vxx − Vyy|/|Vzz|. In the methods other than HSE06, b and Vzz are from the principal values whose axes lie nearest to HSE06's. An atom's spin is the net spin, in electrons, of all the space that is nearer to it than to any other atom, so a vacancy's is shared among its neighbours. The parts by angular momentum are those within its PAW sphere, which misses much of a diffuse orbital and can take in some of a neighbour's. Places are in Å from the defect's middle. They and the axes are in the Cartesian frame of the primitive cell below. A small v is a vacancy.", "notes": ["In the search this charge was never the lowest, at any Fermi level in the gap, so it would be seen only out of equilibrium, as after light or irradiation.", "The quadrupole coupling of Al may be somewhat too small, through its PAW file."], "structure_in_HSE06": {"in_words": "One H lies between the sites, with 1 O at 1.49 Å. One Ga lies on a 4-fold site of Al, with 4 O at 1.83 to 1.89 Å and 1 H at 1.97 Å. Those two atoms are 1.97 Å apart.", "atoms_as_element_x_y_z_spin": ["H 0.67 0.69 0.21 0.51", "Ga -0.67 -0.69 -0.21 0.03", "O 2.16 0.70 0.30 0.19", "O -1.73 0.77 -0.54 0.05", "O -0.30 -0.77 1.59 0.05", "O -1.65 -2.23 -0.51 0.00", "O 0.65 -0.77 -1.55 0.04", "Al -0.67 2.13 -0.21 0.03", "O -0.32 2.18 1.52 0.04", "O 0.61 2.18 -1.50 0.03", "Al 2.46 -0.78 -0.90 0.00", "Al 2.45 2.19 -0.89 0.00"]}, "spin_on_all_atoms_by_element": {"HSE06": {"Al": 0.04, "Ga": 0.03, "H": 0.51, "O": 0.41}, "DD-PBE0": {"Al": 0.04, "Ga": 0.03, "H": 0.52, "O": 0.41}, "r²SCAN": {"Al": 0.04, "Ga": 0.03, "H": 0.51, "O": 0.42}, "PBEsol": {"Al": 0.06, "Ga": 0.04, "H": 0.47, "O": 0.43}}, "isotopes": {"¹H": {"I": "1/2", "γ/2π_MHz/T": 42.577, "natural_abundance_percent": 99.9885, "tests_on_radicals": {"with s-like spin": {"all_electron_a_in_HSE06_MHz": 1440, "VASP's_error_percent": {"HSE06": 0, "r²SCAN": 1, "PBEsol": 0}}}}, "⁶⁹Ga": {"I": "3/2", "γ/2π_MHz/T": 10.248, "Q_barn": 0.171, "natural_abundance_percent": 60.108, "tests_on_radicals": {"with s-like spin": {"all_electron_a_in_HSE06_MHz": 1783, "VASP's_error_percent": {"HSE06": -1, "r²SCAN": -3, "PBEsol": 0}}, "with pure p spin": {"all_electron_a_in_HSE06_MHz": -310, "VASP's_error_percent": {"HSE06": 22, "r²SCAN": 31, "PBEsol": 5}}, "VASP's_error_in_b_in_HSE06_percent": -2}}, "¹⁷O": {"I": "5/2", "γ/2π_MHz/T": -5.774, "Q_barn": -0.0256, "natural_abundance_percent": 0.038, "tests_on_radicals": {"with s-like spin": {"all_electron_a_in_HSE06_MHz": -275, "VASP's_error_percent": {"HSE06": 3, "r²SCAN": 15, "PBEsol": 6}}, "with pure p spin": {"all_electron_a_in_HSE06_MHz": -58.8, "VASP's_error_percent": {"HSE06": 5, "r²SCAN": 69, "PBEsol": 19}}, "VASP's_error_in_b_in_HSE06_percent": 2}}, "²⁷Al": {"I": "5/2", "γ/2π_MHz/T": 11.103, "Q_barn": 0.1466, "natural_abundance_percent": 100.0, "tests_on_radicals": {"with s-like spin": {"all_electron_a_in_HSE06_MHz": 640, "VASP's_error_percent": {"HSE06": -1, "r²SCAN": -5, "PBEsol": 0}}, "with pure p spin": {"all_electron_a_in_HSE06_MHz": -118, "VASP's_error_percent": {"HSE06": 4, "r²SCAN": 11, "PBEsol": -4}}, "VASP's_error_in_b_in_HSE06_percent": 0}}}, "about_the_shells": "No symmetry was imposed on the runs. The approximate point group has those of the crystal's operations that keep the nearby atoms within 0.07 Å (0.2 Å in a flexible network, if its bonds match), and the main spins and their couplings within 15%, in HSE06 or on a mesh if one was run. Spins and tensors are averaged over it, since the supercell and its k-point often have less symmetry than the defect. Where they split like nuclei by more than that, the group found is too low. A shell is the nuclei of one element that lie about as far from the defect's middle and whose principal values match within about 5% of the largest, by symmetry or by chance. Its values are their mean, and its place, neighbours and axis are those of one of them. Only the defect's own atoms, those with the most spin and the most strongly coupled are given, and none that lies nearly as close to the defect's image in the next cell. The values are for one frozen structure, whose spin can be gathered on fewer atoms than ESR finds. A real centre that hops or tunnels between like distortions shows their average, and one on another of the host's sites may differ.", "approximate_point_group": "C1", "shells": [{"nucleus": "¹H", "count": 1, "role": "the defect's own and the one with the most spin in HSE06", "place_Å": "0.67 0.69 0.21", "neighbours": "1 O at 1.49 Å", "spin_on_each_atom": {"HSE06": 0.514, "DD-PBE0": 0.524, "r²SCAN": 0.508, "PBEsol": 0.471}, "spin_in_its_sphere_in_HSE06": {"s": 0.23, "p": 0.008}, "isotropic_a_MHz": {"HSE06": 886, "DD-PBE0": 904, "r²SCAN": 911, "PBEsol": 783}, "axial_b_MHz": {"HSE06": 8.21, "DD-PBE0": 8.31, "r²SCAN": 8.45, "PBEsol": 7.85}, "principal_values_in_HSE06_MHz": [902, 884, 872], "axis_of_b_in_HSE06": "0.94 -0.01 0.33"}, {"nucleus": "⁶⁹Ga", "count": 1, "role": "the defect's own", "place_Å": "-0.67 -0.69 -0.21", "from_the_nearest_atom_with_the_most_spin_Å": 1.97, "neighbours": "4 O at 1.83 to 1.89 Å and 1 H at 1.97 Å", "spin_on_each_atom": {"HSE06": 0.028, "DD-PBE0": 0.027, "r²SCAN": 0.028, "PBEsol": 0.035}, "spin_in_its_sphere_in_HSE06": {"s": 0.002, "p": 0.015, "d": 0.024}, "isotropic_a_MHz": {"HSE06": 27.2, "DD-PBE0": 12.2, "r²SCAN": 39.1, "PBEsol": 116}, "axial_b_MHz": {"HSE06": 20.4, "DD-PBE0": 20.5, "r²SCAN": 20.3, "PBEsol": 20.6}, "principal_values_in_HSE06_MHz": [68.0, 7.97, 5.58], "axis_of_b_in_HSE06": "0.67 0.73 0.14", "quadrupole_coupling_eQVzz/h_MHz": {"HSE06": 14.6, "DD-PBE0": 14.8, "r²SCAN": 14.3, "PBEsol": 14.0}, "η_in_HSE06": 0.27}, {"nucleus": "¹⁷O", "count": 1, "place_Å": "2.16 0.70 0.30", "from_the_nearest_atom_with_the_most_spin_Å": 1.49, "neighbours": "1 H at 1.49 Å and 3 Al at 1.79 to 1.93 Å", "spin_on_each_atom": {"HSE06": 0.194, "DD-PBE0": 0.195, "r²SCAN": 0.196, "PBEsol": 0.185}, "spin_in_its_sphere_in_HSE06": {"s": 0.017, "p": 0.153}, "isotropic_a_MHz": {"HSE06": -145, "DD-PBE0": -151, "r²SCAN": -152, "PBEsol": -127}, "core's_part_of_a_in_HSE06_MHz": 25.2, "axial_b_MHz": {"HSE06": -32.0, "DD-PBE0": -32.3, "r²SCAN": -32.5, "PBEsol": -29.5}, "principal_values_in_HSE06_MHz": [-209, -113, -113], "axis_of_b_in_HSE06": "1.00 0.01 0.03", "quadrupole_coupling_eQVzz/h_MHz": {"HSE06": 0.61, "DD-PBE0": 0.58, "r²SCAN": 0.63, "PBEsol": 0.65}, "η_in_HSE06": 0.55}, {"nucleus": "¹⁷O", "count": 1, "place_Å": "-0.30 -0.77 1.59", "from_the_nearest_atom_with_the_most_spin_Å": 2.24, "neighbours": "1 Ga at 1.83 Å and 2 Al at 1.83 to 1.86 Å", "spin_on_each_atom": {"HSE06": 0.05, "DD-PBE0": 0.049, "r²SCAN": 0.051, "PBEsol": 0.055}, "spin_in_its_sphere_in_HSE06": {"s": 0.006, "p": 0.041}, "isotropic_a_MHz": {"HSE06": -50.2, "DD-PBE0": -50.7, "r²SCAN": -52.5, "PBEsol": -52.0}, "core's_part_of_a_in_HSE06_MHz": 6.31, "axial_b_MHz": {"HSE06": -8.83, "DD-PBE0": -8.76, "r²SCAN": -9.19, "PBEsol": -9.18}, "principal_values_in_HSE06_MHz": [-67.8, -41.5, -41.2], "axis_of_b_in_HSE06": "-0.29 -0.50 0.81", "quadrupole_coupling_eQVzz/h_MHz": {"HSE06": 3.81, "DD-PBE0": 3.81, "r²SCAN": 3.65, "PBEsol": 3.6}, "η_in_HSE06": 0.77}, {"nucleus": "¹⁷O", "count": 1, "place_Å": "-1.73 0.77 -0.54", "from_the_nearest_atom_with_the_most_spin_Å": 2.52, "neighbours": "2 Al at 1.75 to 1.82 Å and 1 Ga at 1.83 Å", "spin_on_each_atom": {"HSE06": 0.047, "DD-PBE0": 0.046, "r²SCAN": 0.048, "PBEsol": 0.051}, "spin_in_its_sphere_in_HSE06": {"s": 0.005, "p": 0.037}, "isotropic_a_MHz": {"HSE06": -40.4, "DD-PBE0": -40.5, "r²SCAN": -43.2, "PBEsol": -42.8}, "core's_part_of_a_in_HSE06_MHz": 5.85, "axial_b_MHz": {"HSE06": -8.09, "DD-PBE0": -8.04, "r²SCAN": -8.42, "PBEsol": -8.3}, "principal_values_in_HSE06_MHz": [-56.5, -32.3, -32.2], "axis_of_b_in_HSE06": "0.93 -0.22 0.30", "quadrupole_coupling_eQVzz/h_MHz": {"HSE06": 4.6, "DD-PBE0": 4.6, "r²SCAN": 4.45, "PBEsol": 4.41}, "η_in_HSE06": 0.54}, {"nucleus": "¹⁷O", "count": 1, "place_Å": "-0.32 2.18 1.52", "from_the_nearest_atom_with_the_most_spin_Å": 2.22, "neighbours": "3 Al at 1.77 to 1.88 Å", "spin_on_each_atom": {"HSE06": 0.039, "DD-PBE0": 0.038, "r²SCAN": 0.039, "PBEsol": 0.042}, "spin_in_its_sphere_in_HSE06": {"s": 0.005, "p": 0.031}, "isotropic_a_MHz": {"HSE06": -38.6, "DD-PBE0": -39.3, "r²SCAN": -40.7, "PBEsol": -38.0}, "core's_part_of_a_in_HSE06_MHz": 4.75, "axial_b_MHz": {"HSE06": -6.79, "DD-PBE0": -6.76, "r²SCAN": -7.03, "PBEsol": -6.95}, "principal_values_in_HSE06_MHz": [-52.2, -31.9, -31.8], "axis_of_b_in_HSE06": "-0.41 0.64 0.65", "quadrupole_coupling_eQVzz/h_MHz": {"HSE06": 2.98, "DD-PBE0": 2.99, "r²SCAN": 2.81, "PBEsol": 2.74}, "η_in_HSE06": 0.16}, {"nucleus": "¹⁷O", "count": 1, "place_Å": "0.65 -0.77 -1.55", "from_the_nearest_atom_with_the_most_spin_Å": 2.28, "neighbours": "1 Ga at 1.89 Å and 3 Al at 1.93 to 1.98 Å", "spin_on_each_atom": {"HSE06": 0.036, "DD-PBE0": 0.036, "r²SCAN": 0.037, "PBEsol": 0.041}, "spin_in_its_sphere_in_HSE06": {"s": 0.004, "p": 0.03}, "isotropic_a_MHz": {"HSE06": -32.5, "DD-PBE0": -32.7, "r²SCAN": -34.1, "PBEsol": -34.9}, "core's_part_of_a_in_HSE06_MHz": 4.66, "axial_b_MHz": {"HSE06": -6.49, "DD-PBE0": -6.45, "r²SCAN": -6.73, "PBEsol": -6.76}, "principal_values_in_HSE06_MHz": [-45.5, -26.1, -26.0], "axis_of_b_in_HSE06": "-0.38 0.48 0.79", "quadrupole_coupling_eQVzz/h_MHz": {"HSE06": -2.25, "DD-PBE0": -2.24, "r²SCAN": -2.23, "PBEsol": -2.27}, "η_in_HSE06": 0.05}, {"nucleus": "²⁷Al", "count": 1, "place_Å": "-3.52 0.71 -0.83", "from_the_nearest_atom_with_the_most_spin_Å": 4.32, "neighbours": "6 O at 1.82 to 2.02 Å", "spin_on_each_atom": {"HSE06": 0.005, "DD-PBE0": 0.005, "r²SCAN": 0.005, "PBEsol": 0.006}, "spin_in_its_sphere_in_HSE06": {"s": 0.002, "p": 0.003, "d": 0.001}, "isotropic_a_MHz": {"HSE06": 18.0, "DD-PBE0": 16.9, "r²SCAN": 19.3, "PBEsol": 23.7}, "axial_b_MHz": {"HSE06": 1.44, "DD-PBE0": 1.41, "r²SCAN": 1.48, "PBEsol": 1.55}, "principal_values_in_HSE06_MHz": [20.9, 16.6, 16.5], "axis_of_b_in_HSE06": "0.99 0.06 0.10", "quadrupole_coupling_eQVzz/h_MHz": {"HSE06": -5.21, "DD-PBE0": -5.24, "r²SCAN": -5.04, "PBEsol": -5.14}, "η_in_HSE06": 0.86}], "agreement_between_methods": {"about": "Each is against HSE06. The overlap is 1 − Σ|s − s′|/Σ(|s| + |s′|) over all atoms, and is 1 where their spins are the same. The counts and the mean are over the shells above that have a principal value of 5 MHz or more in HSE06, and the mean is of the changes' sizes, in the principal value whose axis lies nearest to that of HSE06's largest.", "DD-PBE0": {"overlap_of_the_atoms'_spins": 0.99, "shells_with_the_same_sign_of_a": "8 of 8", "same_strongest_shell": true, "mean_change_in_the_largest_principal_value_percent": 4}, "r²SCAN": {"overlap_of_the_atoms'_spins": 0.99, "shells_with_the_same_sign_of_a": "8 of 8", "same_strongest_shell": true, "mean_change_in_the_largest_principal_value_percent": 6}, "PBEsol": {"overlap_of_the_atoms'_spins": 0.95, "shells_with_the_same_sign_of_a": "8 of 8", "same_strongest_shell": true, "mean_change_in_the_largest_principal_value_percent": 25}}, "host_crystal": {"space_group": "C2/m", "primitive_cell_Å": ["0.0000 2.9100 0.0000", "-1.3533 0.0000 5.4554", "5.9045 -1.4550 -0.0128"], "supercell_matrix": [[4, -1, 0], [1, -1, -2], [3, 2, 1]], "nearest_image_Å": 12.9}, "run_times": ["a rough start in PBEsol or PBEsol+U, an HSE06 relaxation, and the couplings in HSE06 and then in the three other methods, in VASP (191 atoms): 5,952 s on 16 vCPUs (AMD EPYC)."]}